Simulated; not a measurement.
{"formula": "CsY5S8", "space_group": "C2/m", "property": "relaxed structure and formation energy", "method": {"name": "r²SCAN+rVV10", "program": "dft"}, "notes": ["A learned potential took the relaxation's first steps, and DFT finished it. No distortion of lower symmetry was looked for, except any that an order of spins or orbitals brings, so the crystal may be unstable against one.", "The hull is built from a list of measured and predicted phases of these elements, in the same method. Most of those were relaxed by a learned potential and then loosely by DFT, which in a few left the potential's cell as it was.", "In our tests the cohesive energies of 22 transition metals missed by 0.4 eV per atom on average, and a compound carries its elements' errors in proportion.", "A label such as Y1 counts that element's sites, in the structure's order.", "The formation energy is relative to bcc Cs, hcp Y (ferromagnetic in r²SCAN+rVV10, unlike the real metal; the moments lower that metal by about 40 meV per Y atom) and orthorhombic S₈.", "Our list of phases has no other structure of this formula, so none was compared.", "The gap in r²SCAN+rVV10 is typically 20 to 30% too narrow, by our tests."], "structure": {"cell": {"a": 20.308, "b": 3.985, "c": 9.593, "beta": 103.62}, "sites": [["Cs", "2a", 0, 0, 0], ["Y", "2d", 0, 0.5, 0.5], ["Y", "4i", 0.1563, 0, 0.4466], ["Y", "4i", 0.2012, 0, 0.8407], ["S", "4i", 0.0781, 0, 0.6453], ["S", "4i", 0.273, 0, 0.3557], ["S", "4i", 0.3294, 0, 0.0022], ["S", "4i", 0.4179, 0, 0.6898]], "relaxed_in": "r²SCAN+rVV10", "before_relaxation": {"source": "a calculated one from the Alexandria database", "space_group": "C2/m", "cell": {"a": 20.484, "b": 4.013, "c": 9.824, "beta": 104.52}, "sites": [["Cs", "2a", 0, 0, 0], ["Y", "2d", 0, 0.5, 0.5], ["Y", "4i", 0.1564, 0, 0.4497], ["Y", "4i", 0.2032, 0, 0.839], ["S", "4i", 0.0793, 0, 0.6425], ["S", "4i", 0.2712, 0, 0.3552], ["S", "4i", 0.3291, 0, 0.0105], ["S", "4i", 0.4183, 0, 0.6857]]}}, "values": {"formation_energy_eV_per_atom": -2.345, "energy_above_hull_meV_per_atom": 21, "cohesive_energy_eV_per_atom": 5.71, "band_gap_eV": 2.54, "gap_is_direct": false, "least_direct_gap_eV": 2.65, "density_g_per_cm3": 3.67, "volume_Å3_per_atom": 26.95, "magnetic_order": "none", "dimensions_of_bonding": 3, "is_polar": false, "nearest_neighbours_Å": {"Y–S": 2.65, "Cs–S": 3.64}, "neighbours": {"Cs": "10 S (4 at 3.64, 4 at 4.00 and 2 at 4.08 Å) and 2 Cs at 3.99 Å", "Y1": "6 S (4 at 2.72 and 2 at 2.74 Å) [YS₆ octahedron, angles 86 to 94°]", "Y2 and Y3": "6 S at 2.65 to 2.89 Å [YS₆ octahedron, angles 80 to 106°]", "S1": "4 Y (2 at 2.72 and 2 at 2.75 Å) and 1 Cs at 4.08 Å", "S2": "5 Y (1 at 2.71, 2 at 2.87 and 2 at 2.89 Å)", "S3 and S4": "3 Y at 2.65 to 2.74 Å and 2 Cs at 3.64 to 4.00 Å"}, "shortest_distances_of_other_pairs_Å": {"Y–Y": 3.67}, "lowest_mixture_of_other_formulas": [{"formula": "CsY3S5", "space_group": "Pnma", "share_of_atoms": 0.643, "formation_energy_eV_per_atom": -2.333, "structure_is_by_analogy": true}, {"formula": "Y2S3", "space_group": "Pnma", "share_of_atoms": 0.357, "formation_energy_eV_per_atom": -2.427, "structure_is_from": "the Materials Project"}], "energy_above_that_mixture_meV_per_atom": 21}, "notes_on_the_results": {"notes": ["Through its 6 S, Y1 shares edges with 6 Y, and corners with 4 Y (Y–S–Y 133°). Through its 6 S, Y2 shares a face with 1 Y, edges with 6 Y, and corners with 4 Y (Y–S–Y 121 to 140°). Through its 6 S, Y3 shares a face with 1 Y, edges with 4 Y, and corners with 6 Y (Y–S–Y 121 to 140°). That count leaves out Cs.", "The Y₂S₃ in the mixture lies 10 meV per atom below a measured form, which is in space group P2_1/m (COD 4030479).", "The relaxed crystal is itself among the listed phases, one from Alexandria.", "No moments survive from a start with parallel spins.", "The band gap is indirect, from Γ to the zone-boundary point k = (1, 0, 0). The least direct gap lies at a point near k = (0.73, 0, 0.1). Here k is in the reciprocal axes of the conventional cell."], "on_the_method": {"known_error": "On compounds with a large volume per atom in our tests, it missed measured formation enthalpies by 0.06 eV per atom and volumes by 1.7% on average. Its competing phases and elements may have used any of our builds. Put on one zero, their energies agreed within 0.13 meV per atom in nine of ten, but about one magnetic run in fifty ended in another state."}}, "run_times": {"relaxation_and_ground_state": ["The learned potential PET-MAD, first guess at the structure, which DFT may not use (14 atoms): 9 s on 4 vCPUs (Intel Xeon).", "r²SCAN+rVV10 single point (14 atoms, 24 k-points, spin-polarised): 20 s on 4 vCPUs (Intel Xeon).", "r²SCAN+rVV10 single point (14 atoms, 120 k-points): 4 s on 16 vCPUs (AMD EPYC).", "r²SCAN+rVV10 relaxation (14 atoms, 24 k-points, 6 steps): 15 s on 16 vCPUs (Intel Xeon).", "r²SCAN+rVV10 single point with band energies, 2 runs (14 atoms, 24 k-points): 7 s (bands at 28 k-points) and 16 s (bands at 76 k-points) on 16 vCPUs (Intel Xeon).", "r²SCAN+rVV10 single point with band energies (14 atoms, 24 k-points, bands at 10 k-points): 15 s on 4 vCPUs (Intel Xeon).", "Together these used 14 vCPU-minutes."]}}